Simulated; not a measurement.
{"formula": "LaCoB", "space_group": "P4/nmm", "property": "Bader charges", "method": {"name": "r²SCAN+rVV10, with Bader's analysis of the density", "program": "our DFT code", "known_error": "In our tests on over 100 crystals, our DFT code's and VASP's mean charges of an element differed by 0.01 e in the median, and by about 0.3 e at most, in perchlorates, where our DFT code's match a calculation with all the electrons."}, "notes": ["A Bader charge is not an oxidation state: in a salt it's usually smaller, and in an alloy it also counts how the atoms share the space.", "Our own script averages the atoms' charges, and gives any maximum of the density on a bond between two like atoms of a non-metal or metalloid to those atoms.", "Electrons between the atoms, as in an electride, count as an atom's unless the density has a maximum there."], "caution": "The crystal's structure or ground state is in some doubt; see the notes after the results.", "structure": {"origin_choice": 2, "cell": {"a": 3.573, "c": 8.345}, "sites": [["La", "2c", 0.25, 0.25, 0.2887], ["Co", "2a", 0.75, 0.25, 0], ["B", "2c", 0.25, 0.25, 0.8926]], "relaxed_in": "r²SCAN+rVV10", "starting_structure": "a calculated one, made by putting other elements into a structure from the Materials Project or the Crystallography Open Database and relaxing it with the learned potential PET-OMat"}, "values": {"mean_charges_e": {"La": 0.99, "Co": -0.18, "B": -0.81}, "mean_basin_volumes_Å3": {"La": 29.4, "Co": 11.0, "B": 12.9}}, "ground_state": {"method": "r²SCAN+rVV10", "program": "our DFT code", "energy_above_hull_meV_per_atom": 0, "magnetic_order": "ferromagnetic", "kind_of_order_is_decided_in_this_method": false}, "notes_on_the_results": {"notes": ["The remaining notes are on the crystal's structure and ground state.", "DFT often gives a metal weak moments that the real one lacks, so this one's may not be real."]}, "run_times": {"this_property": ["Our DFT code, r²SCAN+rVV10 single point with Bader charges (6 atoms, 784 k-points, spin-polarised): 74 s on 4 vCPUs (AMD EPYC)."]}}